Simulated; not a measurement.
{"formula": "Cu3Si", "space_group": "I4/mmm", "property": "electric field gradients and quadrupole couplings", "method": {"name": "r²SCAN", "program": "dft", "known_error": "In our tests on 74 crystals, 83 quadrupole couplings of various elements lay typically 10% from the measured ones, and within 25% four times in five, though small ones can be far off."}, "notes": ["The gradients are for atoms at rest. Vzz is the tensor's principal value of largest size. A coupling is the size of eQVzz/h, for the isotope's tabulated quadrupole moment Q (Stone, IAEA, INDC(NDS)-0833, 2021). A site's number counts its element's sites in the structure's order."], "caution": "Some of these results are doubtful; see the notes after them.", "values": {"sites": {"Cu1": {"Vzz_1e21_V_per_m2": -2.2, "asymmetry": 0.0, "Vzz_axis": "along c", "isotope": "63Cu", "quadrupole_coupling_size_MHz": 11.7, "highest_NQR_line_MHz": 5.84}, "Cu2": {"Vzz_1e21_V_per_m2": 1.22, "asymmetry": 0.0, "Vzz_axis": "along c", "isotope": "63Cu", "quadrupole_coupling_size_MHz": 6.47, "highest_NQR_line_MHz": 3.24}, "Si": {"Vzz_1e21_V_per_m2": 0.51, "asymmetry": 0.0}}}, "structure": {"cell": {"a": 3.594, "c": 7.176}, "sites": [["Cu", "2a", 0, 0, 0], ["Cu", "4d", 0, 0.5, 0.25], ["Si", "2b", 0, 0, 0.5]], "relaxed_in": "r²SCAN", "starting_structure": "a calculated one from the Alexandria database"}, "ground_state": {"method": "r²SCAN", "program": "dft", "energy_above_hull_meV_per_atom": 35, "magnetic_order": "none"}, "notes_on_the_results": {"notes": ["By Löwdin's projections, Cu1's d orbitals hold 9.73 electrons, and dxy + dx²−y² − (dxz + dyz)/2 − dz² is −0.06, with z along the axis of Vzz; Cu2's d orbitals hold 9.73 electrons, and dxy + dx²−y² − (dxz + dyz)/2 − dz² is +0.03, with z along the axis of Vzz. These counts move charge from anions to cations, so they compare only between sites with like neighbours, and to about 0.03 electron. A positive imbalance makes Vzz more positive, but uneven p orbitals, which aren't counted, often outweigh it.", "At Si, a coarser mesh of k-points may change the gradient by up to a quarter, or by 0.04 × 10²¹ V/m² where it is small.", "The remaining notes are on the crystal's structure and ground state.", "Another structure of this formula, one built by analogy in space group Pmmn, lies 22 meV per atom below the crystal."]}, "run_times": {"this_property": ["r²SCAN single point with electric field gradients (4 atoms, 21,296 k-points): 15 s on 16 vCPUs (AMD EPYC).", "r²SCAN single point with electric field gradients (4 atoms, 8,192 k-points): 12 s on 4 vCPUs (AMD EPYC).", "r²SCAN single point (4 atoms, 4,800 k-points): 19 s on 4 vCPUs (AMD EPYC).", "Together these used 6.1 vCPU-minutes."]}}